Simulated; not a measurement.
{"step": "N(CH3)2* → CH3NCH2* + H*", "face": "Mo₅Si₃(110)", "about": "Part of a network of reactions for the thermal atomic layer deposition of Mo5Si3 on itself. The slab was cut from the crystal at rev-vdW-DF2's lattice (a = 9.661, c = 4.905 Å), and is 6.8 Å thick, with its lowest 39% of atoms held and Si outermost. In rev-vdW-DF2 it had the lowest surface energy of 18 endings of 3 low-index faces that aren't polar, each in its smallest cell, at chemical potentials midway between those of the film's equilibria with its two neighbouring solids. In rev-vdW-DF2's tests of this slab with Cl, CO and an adatom, a finer k-mesh than the energies' moved an energy of adsorption by up to 0.01 eV (0.7%), a wider cell (where the site was the same) by 0.010 eV (0.5%), and more held layers by 0.11 eV (5.8%), where the percentages are of those energies' mean size.", "method": "Plane-wave PAW DFT in our DFT code. rev-vdW-DF2 made the structures and vibrations, from starts that learned potentials proposed, and r²SCAN+rVV10, optB88-vdW and RPBE are single points on those structures. optB88-vdW is close kin to rev-vdW-DF2, so their agreement shows little, and RPBE has no dispersion, so it binds large fragments too weakly. A star marks what is adsorbed. Each fragment is alone in its cell on a clean face, where a film that grows is crowded and rough. Energies are electronic, with no zero-point energy unless they say so. The slab is Mo30Si24, with its lowest 21 atoms held, in a cell of 1.01 nm² by 25 Å, with a dipole correction. Its k-mesh is 2×2 shifted for structures and 3×3 for energies, which are extrapolated from a Gaussian smearing of 0.2 eV. Each energy had a search for lower electronic states. rev-vdW-DF2's also tested for a magnet, and the other methods have spin only where it found one. Wavenumbers are with the slab held still, so by the reduced mass the stretch of a bond to one of its atoms is too low, by up to about half where that atom is much the lighter. Reactants and products are each at their lowest found, and apart, from runs that aren't among those timed here. Atoms count as bonded within 1.22 times the sum of their covalent radii plus 0.1 Å, and hollows of different stacking aren't told apart.", "search": "The learned potential PET-MAD began 18 scans and 40 guesses with the bonds half made, and refined the lowest, which it also tried at 24 other places. Another learned potential climbed from 32 copies of the lowest tops. DFT tried 3 of the lowest paths, and a lower one may exist. Moves between sites and conformers are taken to be faster than the step. One calculator jumped between all these structures, which is the likely cause of any warning on its trajectory's energy.", "known_errors": ["Against 15 barriers of small molecules on Ru, Rh, Ir and NiAl, derived from measurements (three are those of functionals that match molecular beams, one of them RPBE), the mean absolute error was 0.41 eV (46% of the mean size) in rev-vdW-DF2, 0.50 (55%) in r²SCAN+rVV10, 0.35 (39%) in optB88-vdW and 0.16 (18%) in RPBE. On average rev-vdW-DF2 put the 7 from the gas 0.56 eV (77%) too low, the 5 splittings on the surface 0.29 eV (31%) too low and the 3 recombinations 0.28 eV (22%) too high. In rev-vdW-DF2, 29 differences between them of over 0.2 eV (0.87 on average) were 58% off, and 86% had the right sign. So rev-vdW-DF2 missed our pass mark (0.2 eV and 25%, with differences under 50% off and 85% right in sign). RPBE met it. Trends between faces are barely tested. No measured case had a halogen, a precursor or a large ligand, or was on Mo or a silicide.", "A random 162 steps were searched again on PET-MAD alone, about three times as hard and from another seed. In rev-vdW-DF2 its top was over 0.1 eV lower (about 14% of a typical barrier) in 24, and that much higher in 11. Only 10 of the lower ones were converged saddles that lead to the products, and those were at most 0.5 eV lower.", "As a test of the program alone, VASP made r²SCAN+rVV10 single points on the same structures for 1099 steps of smaller fragments without spin. Its barriers differed from our DFT code's by a mean 0.004 eV (0.6% of their mean size), and by at most 0.03."], "outcome": "The top is a saddle that was converged on DFT's forces, with a negative curvature along its mode. DFT relaxations from its two sides gave the structures before and after it. Those could stop at 0.05 eV/Å, so either may be a shelf and no true minimum.", "top_above_the_reactants_eV": {"rev-vdW-DF2": 1.46, "r²SCAN+rVV10": 1.46, "optB88-vdW": 1.58, "RPBE": 1.4, "range": "0.18 eV, 12% of their mean size (0.12 eV without RPBE)"}, "reaction_energy_eV": {"rev-vdW-DF2": -0.28, "r²SCAN+rVV10": -0.34, "optB88-vdW": -0.23, "RPBE": -0.11, "range": "0.23 eV, 96% of their mean size (0.11 eV without RPBE)", "signs": "agree"}, "rates": {"about": "By transition-state theory, at kT/h over the highest in free energy of the top and the two sides, with no tunnelling, diffusion or count of equivalent paths. Where two fragments meet, a constant is per site, and is to be multiplied by both coverages. The adsorbate's atoms vibrate harmonically on a rigid slab, with imaginary modes and those under 50 cm⁻¹ raised to that, which understates the entropy of what is loosely bound.", "°C": [200, 300, 400], "forward": {"rev-vdW-DF2_zero_point_change_to_the_top_eV": -0.16, "rev-vdW-DF2_prefactor_over_the_top_at_300_°C_per_s": "8.2e+12", "log10_rate_constant_per_s": {"rev-vdW-DF2": [-1.0, 1.5, 3.2], "r²SCAN+rVV10": [-1.1, 1.4, 3.2], "optB88-vdW": [-2.3, 0.4, 2.3], "RPBE": [-0.4, 2.0, 3.7], "range": [1.9, 1.6, 1.4], "range_without_RPBE": [1.3, 1.1, 0.9]}}, "backward": {"rev-vdW-DF2_zero_point_change_to_the_top_eV": -0.05, "rev-vdW-DF2_prefactor_over_the_top_at_300_°C_per_s": "4.1e+13", "log10_rate_constant_per_s": {"rev-vdW-DF2": [-4.6, -1.3, 1.0], "r²SCAN+rVV10": [-5.2, -1.8, 0.6], "optB88-vdW": [-5.3, -2.0, 0.4], "RPBE": [-2.2, 0.7, 2.7], "range": [3.1, 2.7, 2.3], "range_without_RPBE": [0.7, 0.7, 0.6]}}}, "in_rev-vdW-DF2": {"apart": {"N(CH3)2*": "N to 2 Mo", "CH3NCH2*": "C to 1 Si; N to 2 Mo", "H*": "H to 2 Mo"}, "along_the_path": {"before": {"eV_against_the_top_on_the_structures_mesh": -0.96, "parting_C1–H2_Å": 1.1, "bonded": "N to 2 Si"}, "top": {"eV_against_the_top_on_the_structures_mesh": 0.0, "parting_C1–H2_Å": 1.42, "bonded": "C to 1 Mo; H to 1 Mo; N to 2 Si"}, "after": {"eV_against_the_top_on_the_structures_mesh": -0.67, "parting_C1–H2_Å": 2.21, "bonded": "C to 1 Mo; H to 2 Mo; N to 2 Si"}}, "at_the_top": {"bonds_to_the_slab_Å": {"C1–Mo(s)": [2.45], "H2–Mo(s)": [1.79], "N5–Si(s)": [1.92, 1.92]}, "own_bonds_Å": {"C1–H3": 1.1, "C1–H4": 1.1, "C1–N5": 1.51, "N5–C6": 1.48, "C6–H7": 1.1, "C6–H8": 1.1, "C6–H9": 1.1}, "bader_charge_e": -1.03, "bader_charges_e": {"C1": 0.07, "H2": -0.06, "H3": 0.03, "H4": 0.03, "N5": -1.49, "C6": 0.28, "H7": 0.03, "H8": 0.04, "H9": 0.03}, "work_function_eV": {"clean": 4.92, "with_it": 3.92}, "d_band_centre_of_the_bonded_atoms_when_clean_eV": -0.32, "largest_move_of_a_slab_atom_Å": 0.13, "wavenumbers_cm-1": "922i 123 139 167 201 275 307 399 417 599 828 882 1010 1098 1109 1209 1236 1381 1409 1426 1438 1794 2917 2935 2977 3012 3020", "structure_Å": "C1 0.00 0.00 1.45; H2 0.78 0.84 0.63; H3 0.86 -0.39 2.01; H4 -0.46 0.83 2.02; N5 -1.03 -1.10 1.34; C6 -1.52 -1.64 2.63; H7 -2.00 -0.83 3.20; H8 -2.26 -2.43 2.42; H9 -0.68 -2.06 3.20; Mo(s) 0.23 0.25 -0.97; Si(s) -0.36 -2.23 -0.07; Si(s) -2.20 -0.53 -0.07"}}, "run_times": ["a search for a fragment's poses with the learned potential PET-MAD (63 atoms): 696 s on 16 vCPUs (Intel Xeon).", "a search for a step's saddles with the learned potential PET-MAD (63 atoms): 748 s on 16 vCPUs (AMD EPYC).", "rev-vdW-DF2 search for a saddle and its ends in our DFT code, with the learned potential PET-MAD choosing the steps (63 atoms): 537 s on 16 vCPUs (AMD EPYC).", "rev-vdW-DF2 relaxation of a slab in our DFT code (54 atoms): 20 s on 16 vCPUs (AMD EPYC).", "rev-vdW-DF2 single point on a slab in our DFT code, with a search for lower electronic states, 3 runs (54 to 63 atoms): 17 to 382 s each on 16 vCPUs (AMD EPYC, Intel Xeon).", "r²SCAN+rVV10 single point on a slab in our DFT code, with a search for lower electronic states, 2 runs (54 to 63 atoms): 51 to 96 s each on 16 vCPUs (AMD EPYC).", "optB88-vdW single point on a slab in our DFT code, with a search for lower electronic states, 2 runs (54 to 63 atoms): 41 to 57 s each on 16 vCPUs (Intel Xeon).", "RPBE single point on a slab in our DFT code, with a search for lower electronic states, 2 runs (54 to 63 atoms): 41 to 58 s each on 16 vCPUs (Intel Xeon).", "searches for saddles and their ends with a learned potential, and not DFT (63 atoms): 24 s on one shared H100.", "rev-vdW-DF2 force constants of an adsorbate by finite differences in our DFT code, 2 runs (63 atoms): 298 to 353 s each on 16 vCPUs (AMD EPYC)."]}